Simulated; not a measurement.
{"formula": "RbMgF3", "space_group": "P6_3/mmc", "property": "point defect", "of": {"defect": "Sc on Mg's site", "site": ["Mg", "2a", 0, 0, 0]}, "method": {"name": "r²SCAN supercell at one k-point, searched from several starting structures in PBEsol, relaxed in VASP, given its energies by single points in our DFT code, corrected for its size, and set against HSE06's band edges", "program": "VASP 6.6.1 for the supercells' structures, with our DFT code for their energies, our DFT code for the band edges and the permittivity, and pydefect 0.10.1 for the correction", "known_error": "Twenty donors' levels were 0.15 eV from measured ones on average, but the seven deeper than 0.1 eV were 0.4 off and the worst 1.4; formation energies were 0.5 eV off for Schottky and Frenkel pairs, nearly all in halides, and a like calculation of neutral oxygen vacancies was 0.8 eV off. All those tests but the oxygen vacancies' had VASP's energies for the supercells, and not our DFT code's. The cells weren't relaxed again in our DFT code, which would usually change the energies only slightly. A capture's relaxation and emission peak are more sensitive to that."}, "notes": ["Charges from +1 to −1 were calculated, in a supercell of 90 atoms whose images lie 10.1 Å apart. There, at one mean-value k-point, away from Γ, VASP relaxed twelve defect structures with PBEsol, and then, with r²SCAN, the best at each charge that the defect held. A relaxation stops, often at its first step in the second functional, once it is predicted to gain under 4 meV more in the first or 8 meV in the second, and that gain is counted. One that runs out of steps may have up to 50 meV left. The size correction (after Kumagai and Oba) uses a static permittivity of 5.6 to 6.0 by axis. Of two sites it is on the one that is lowest at a charge of +1, by 0.04 eV in PBEsol. Its other charges were started only there, and on another site its levels may differ.", "Each charge's spin was chosen at a k-point that splits degenerate levels, and in PBEsol unless another came close there, so a higher one may be the true one. Only the nearest neighbours are listed, so longer bonds may be left out. HSE06 often makes so wide a gap too narrow, by a few tenths of an eV or, in the widest, by over 2 eV, so levels may lie further from one edge or both than is given, and one just inside the true gap may be missed. The edges' error also passes into the formation energies of charged states, and of those with a shallow or localised carrier.", "The remaining notes are on the crystal's structure and ground state.", "The gap of a halide in r²SCAN is typically 25 to 35% too narrow, by our tests."], "caution": "Some of these results are doubtful; see the notes after them.", "values": {"host_band_gap_eV": 9.3, "stable_charges": [1, 0], "further_charges_may_be_stable": true, "transition_levels": [{"charges": "+1/0", "above_valence_band_eV": 7.57, "below_conduction_band_eV": 1.73}], "formation_energy_with_fermi_level_at_valence_band_top_eV": {"+1": -6.55, "0": 1.01, "-1": 11.11}, "formation_energy_with_fermi_level_in_mid_gap_eV": -1.9, "growth_for_these_energies": {"favours_the_defect": "most", "chemical_potentials_from_elements_at_0_K_eV": {"Sc": -0.03, "Mg": -0.05}, "in_equilibrium_with": ["solid ScMg from the Materials Project", "solid Rb₂ScF₅ (structure by analogy)", "solid RbSc₂F₇ (structure by analogy)"]}, "unpaired_electrons": {"+1": 0, "0": 1}, "capture_of_a_carrier": {"charge_before": 0, "captures": "hole", "zero_phonon_line_eV": 7.57, "relaxation_energy_eV": 1.59, "mean_phonon_energy_meV": 56, "huang_rhys_factor": null, "classical_barrier_to_nonradiative_capture_eV": null, "emission_peak_if_radiative_eV": 5.98, "emission_width_at_300_K_eV": 0.79}}, "structure": {"cell": {"a": 5.827, "c": 14.191}, "sites": [["Rb", "2b", 0, 0, 0.25], ["Rb", "4f", "1/3", "2/3", 0.0977], ["Mg", "2a", 0, 0, 0], ["Mg", "4f", "1/3", "2/3", 0.6528], ["F", "6h", 0.5202, 0.0404, 0.25], ["F", "12k", 0.1659, 0.3318, 0.5797]], "relaxed_in": "r²SCAN", "starting_structure": "a calculated one from the Materials Project"}, "ground_state": {"method": "r²SCAN", "program": "our DFT code", "energy_above_hull_meV_per_atom": 0, "magnetic_order": "none"}, "notes_on_the_results": {"notes": ["Aligned by the mean electrostatic potential, HSE06's valence-band top lies 1.10 eV below r²SCAN's, and its conduction-band bottom 0.19 eV above r²SCAN's, whose gap is 8.00 eV with the supercell's settings. Unless it is said below, a deep level stays put while those edges move, so its depth changes by that edge's shift.", "The formation energies and levels are from single points in our DFT code with r²SCAN, at the same k-point, on the structures that VASP relaxed: the perfect cell's and the defect's at charges of +1, 0 and −1. The elements' energies are our DFT code's too, as the chemical potentials are. The structures, the spins, the orbitals that decide which states count and the relaxation that follows a capture are VASP's. So are r²SCAN's own gap and band edges above, and the energy by which the perfect crystal traps a carrier, which therefore compares only roughly with the energies here.", "At a charge of +1, it has 6 F at 2.03 Å, where Mg had 6 F at 2.02 Å. At a charge of 0, with one unpaired electron and 90% of the atoms' spin on one Sc, it has 6 F at 2.15 Å, where Mg had 6 F at 2.02 Å.", "At a charge of 0 the defect can capture a hole from the valence-band top, which frees 7.57 eV. The atoms then move, by 2.7 amu^½ Å in mass-weighted distance, and give 1.59 eV to phonons, so the emission peaks at 5.98 eV. Of that relaxation, 0.48 eV is the correction for the cell's size, mostly for the ions' polarisation beyond it. The motion and its forces are only those within the cell. By the forces that set off that motion, the phonons' mean energy is 56 meV. That makes the band 0.70 eV wide at half its height in the cold, and 0.79 eV at 300 K. The classical barrier to capture and the Huang–Rhys factor are too sensitive to the small forces that were left on the initial structure to be given. Any error in HSE06's gap passes into these energies. Stiff modes rule the phonons' mean energy, so a Huang–Rhys factor made from it would be a lower bound. The hole is taken from its band's edge, though by this method it first traps itself in this crystal, by 1.78 eV, which would lower the zero-phonon line by as much. In our tests in GaN, this method's emission peaks were 0.15 to 0.9 eV too low.", "Where Sc has a partly filled d or f shell, its levels are less sure, since r²SCAN misplaces such a shell. At a charge of −1 a state with two unpaired electrons lay lowest in PBEsol, but had some of its charge in a band. So the one that was kept, with no unpaired electrons, may be an excited state, and that charge more stable than it seems.", "F₂ is taken as no richer than at 1000 K and 1 bar, and all else is at 0 K. With the Fermi level less than 6.55 eV above the valence-band top its energy is below zero, so it would form until it had pushed the Fermi level back.", "Another form of this crystal is 4 meV per atom lower, so this one may be unstable to a distortion that this supercell can't hold."]}, "run_times": {"this_property": ["Our DFT code, r²SCAN single point (30 atoms, 32 k-points): 17 s on 4 vCPUs (AMD EPYC).", "Our DFT code, HSE06 single point (30 atoms, 32 k-points): 97 s on 16 vCPUs (AMD EPYC).", "Our DFT code, r²SCAN single point with band energies (30 atoms, 50 k-points, bands at 4 k-points): 20 s on 4 vCPUs (AMD EPYC).", "Our DFT code, r²SCAN DFPT Γ-point phonons, permittivity and Born charges with their ground state (30 atoms, 32 k-points, further k-points of its own for the field's response): 47 s on 16 vCPUs (AMD EPYC).", "pydefect, finite-size charge corrections, 14 runs: 2 to 4 s each on 4 vCPUs, summing to 37 s.", "Our DFT code, r²SCAN single point, 4 runs (90 atoms, 1 k-point): from 21 s to 84 s (spin-polarised) on 4 vCPUs (Intel Xeon), summing to 3.1 min.", "Its runs, timed or not, include those on the perfect crystal, and any on an element, but not those behind its hull of competing phases."]}}